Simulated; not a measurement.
{"material": "amorphous SiO₂/largely crystalline HfO₂ with an oxide layer of Sc, at 10.9×10¹⁴ cations/cm²", "family": "thinner and thicker dipole layers between amorphous silica and largely crystalline hafnia", "design": {"dopant": "Sc", "codopant": null, "share": 50, "cations": 12}, "added_cations_1e14_per_cm2": {"Sc": 10.88}, "method": "Learned potentials made this structure. NEP89 quenched the two films, and PET-MAD relaxed them, and then, with every mass set to 25 u, melted the middle of the stack at 5000 K, held it at 3200 K for 4.5 ps, cooled it to 1400 K in 9 ps and then to 100 K, and relaxed it. r²SCAN at 500 eV (PAW, Γ point, dipole correction) then relaxed it for up to 12 steps, towards 0.12 eV/Å. Atoms tagged 0 stayed where the potentials put them, and those tagged 2 moved as one body. The undoped stacks' and crystalline oxides' values were calculated beforehand in the DFT code, with the same PAW files. A threshold shift is the vacuum step of a blank, which is the same stack with a layer of HfO₂, less this stack's. The blank's layer has as many cations as this one. What HSE06 adds to the blank is taken from a blank with eight. No cell was tested for whether bonds still join the silica to the hafnia.", "check_against_measurements": "At this dose the method failed its check. With La, Al and Y, mean shifts from the blank were 0.37 V off, where predicting no shift gives 0.29, though the three came out in the measured order. From the stack with no layer, which wasn't the check's zero, they were 0.20 V off. The measured values were interpolated or scaled from other doses, and the other elements and quantities are unchecked at this one. Measured with Sc alone, in other stacks: −0.05 V for a whole film of its oxide, with fixed charge taken out (Adachi et al., ECS Transactions 11(4), 157, 2007).", "limits": "There is no silicon channel, gate metal or fixed charge, and the layer was put at the interface by hand. The potentials have no explicit long-range electrostatics. PET-MAD's energies favour large dipoles more than r²SCAN's do, so it probably exaggerates differences between layers. The slab's free faces can set its gap. The melt's height is fixed by an assumed volume for each oxide, which the added thickness mostly repeats.", "note": "This is one small glass. Its step scatters from glass to glass by 0.6 to 1.2 V, depending on the layer, so only the mean of many is a prediction. A state's shares are as the DFT code divides it among the atoms, and another division would give other shares.", "zero_of_the_shifts": "The blank only adds HfO₂ to HfO₂, which should shift nothing, yet its vacuum step lies 0.41 ± 0.05 V from that of the stack with no layer, for an unknown cause. So the zero of these shifts is unsure by about that much, and those from the blank were mostly more negative than the measured ones. This layer's mean shift is negative from the blank and positive from the stack with no layer, so the calculation doesn't show which way it moves a threshold.", "threshold_shift_of_all_cells_V": {"mean": -0.152, "standard_error": 0.078, "cells": 127, "mean_from_the_stack_with_no_layer": 0.263}, "r2SCAN": {"vacuum_step_hafnia_less_silica_eV": -0.622, "slab_gap_eV": 3.793, "highest_filled_state_shares": {"O": 0.96, "Si": 0.0, "Hf": 0.04, "Sc": 0.0}, "lowest_empty_state_shares": {"O": 0.3, "Si": 0.01, "Hf": 0.26, "Sc": 0.44}, "threshold_shift_V": -1.207, "largest_force_left_eV_per_angstrom": 0.12, "dopants": {"Sc": {"effective_coordination_number": 4.56, "oxygen_bond_angstrom": 2.065, "share_of_its_oxygens_on_Si": 0.45, "share_of_its_oxygens_on_Hf": 0.68}}, "Si_O_Si_bridges": 36, "oxygens_on_one_Si": 25, "O_O_bonds": 0}, "structure_from_the_learned_potentials": {"cell_angstrom": [10.5, 10.5, 30.0], "elements": "O Si O O O O Si O O O Si O O O Si O O Si O Si O Si O O O Si O Si Si O Si Si O O O O Si O O O O O Si O O O O O Si Si Si Si O O O O O O O O Si O O Si Si Si O O Si O Si O O Hf O Hf Hf Hf Hf O Hf O Hf Hf O O Hf O Hf O Hf O Hf O O Hf O O O Hf O Hf O O O O O O O O O O Hf O O O O O O O O O O O Hf Hf Hf O Hf O O Hf O O O O Hf O Hf O Hf O O O O O Sc O Sc O Sc O Sc Sc O O O O Sc Sc O Sc O O Sc O Sc O O Sc O Sc O O", "tags": "010100001001101001000101011101000010001111011110110101011011111010010011112211221221121212112222111112212221122121222111122212211112121112222121111111111111111111111111111111", "positions_angstrom": [[2.121, 7.28, 5.28], [6.417, 8.718, 10.028], [10.264, 1.556, 8.015], [8.959, 1.09, 11.239], [2.691, 8.242, 7.77], [8.355, 8.876, 6.835], [4.831, 10.38, 6.164], [0.05, 10.174, 6.055], [5.671, 1.84, 12.206], [6.27, 8.581, 8.403], [0.687, 0.964, 6.792], [3.672, 6.643, 16.977], [4.894, 1.526, 17.336], [10.127, 7.461, 5.652], [1.321, 6.2, 11.21], [0.096, 8.623, 8.067], [5.405, 4.219, 6.43], [6.087, 5.638, 10.09], [1.073, 3.748, 7.62], [0.381, 2.865, 8.775], [3.674, 9.359, 5.586], [9.083, 4.743, 10.379], [3.021, 3.514, 5.757], [7.523, 10.203, 12.958], [0.8, 4.905, 5.296], [9.219, 2.36, 12.239], [9.91, 10.273, 18.677], [3.322, 2.038, 17.523], [0.868, 6.426, 5.864], [5.372, 4.718, 11.169], [1.425, 3.586, 6.045], [3.498, 0.993, 8.387], [4.831, 1.484, 5.69], [4.603, 10.494, 7.756], [7.898, 9.186, 10.536], [6.742, 6.724, 6.673], [9.913, 8.779, 6.605], [4.023, 2.496, 7.989], [3.375, 0.83, 9.935], [10.245, 5.826, 10.662], [9.728, 7.759, 17.589], [2.939, 2.508, 12.236], [6.857, 8.356, 6.917], [1.759, 4.555, 11.352], [0.924, 6.987, 12.579], [9.611, 3.74, 9.233], [5.878, 7.228, 10.541], [1.055, 6.288, 7.483], [5.789, 4.566, 15.055], [6.959, 7.38, 15.259], [1.317, 7.613, 8.373], [10.319, 9.248, 17.445], [0.813, 2.128, 5.642], [8.369, 7.877, 14.701], [2.126, 0.716, 7.534], [7.017, 0.077, 15.536], [4.513, 4.893, 14.15], [6.137, 9.443, 5.921], [7.691, 5.437, 9.921], [1.641, 7.332, 9.928], [4.554, 9.106, 14.558], [1.28, 2.41, 10.014], [1.408, 9.085, 17.375], [5.452, 5.758, 7.044], [8.584, 10.072, 11.727], [3.242, 7.932, 6.252], [4.287, 6.706, 6.437], [5.221, 9.559, 10.702], [4.372, 2.923, 6.446], [5.309, 5.519, 8.65], [1.584, 2.941, 11.491], [8.703, 3.74, 11.612], [6.016, 10.193, 19.082], [9.577, 3.823, 20.442], [2.565, 3.392, 22.698], [4.315, 4.806, 23.184], [6.103, 4.985, 20.351], [8.758, 3.74, 15.366], [4.314, 10.053, 23.198], [6.069, 5.918, 22.904], [6.186, 8.714, 20.486], [9.564, 3.388, 22.703], [0.814, 4.804, 23.184], [2.704, 3.664, 20.314], [7.721, 7.773, 19.686], [2.564, 0.666, 22.902], [9.772, 1.7, 17.71], [4.314, 8.679, 24.67], [8.082, 6.671, 18.131], [7.811, 3.431, 24.657], [6.521, 1.275, 13.811], [6.073, 2.973, 19.754], [9.566, 2.137, 24.286], [2.564, 8.64, 22.714], [4.311, 3.434, 24.655], [0.816, 10.052, 23.198], [2.039, 5.55, 19.161], [0.88, 4.19, 21.082], [3.618, 1.82, 20.511], [1.32, 9.113, 13.229], [0.939, 10.313, 20.998], [7.817, 4.804, 23.188], [0.814, 6.238, 24.715], [7.588, 10.204, 21.126], [4.315, 0.995, 24.715], [6.062, 3.394, 22.7], [6.062, 8.641, 22.715], [3.126, 6.427, 11.552], [7.878, 4.703, 21.126], [0.815, 0.994, 24.716], [0.818, 3.432, 24.655], [1.452, 0.377, 14.087], [2.565, 7.385, 24.294], [4.507, 10.037, 21.116], [7.82, 6.238, 24.718], [9.564, 0.661, 22.907], [6.067, 0.666, 22.904], [0.271, 3.36, 18.498], [8.033, 2.459, 17.23], [5.108, 4.283, 16.484], [4.239, 9.336, 16.164], [9.566, 5.916, 22.9], [9.563, 8.637, 22.713], [4.315, 6.239, 24.714], [0.412, 5.294, 17.961], [7.813, 10.051, 23.2], [6.065, 2.142, 24.285], [2.736, 9.412, 11.806], [2.705, 10.415, 20.053], [9.193, 1.935, 19.854], [1.406, 5.971, 16.284], [2.566, 2.142, 24.284], [5.28, 6.9, 20.092], [2.564, 5.918, 22.899], [3.158, 8.34, 14.199], [6.732, 5.117, 18.474], [2.423, 7.985, 16.143], [7.815, 0.993, 24.72], [9.566, 7.384, 24.294], [0.815, 8.679, 24.67], [6.067, 7.387, 24.296], [4.193, 4.707, 21.009], [7.81, 8.678, 24.671], [9.516, 5.581, 19.344], [6.842, 7.776, 16.845], [0.758, 8.064, 14.894], [9.489, 0.101, 20.602], [6.911, 5.734, 15.098], [6.202, 3.154, 17.789], [8.588, 2.026, 13.699], [3.636, 8.131, 10.701], [1.933, 4.411, 14.27], [3.11, 4.707, 15.921], [8.777, 9.743, 14.632], [10.346, 2.557, 15.875], [6.689, 3.231, 14.782], [9.136, 5.153, 16.776], [9.863, 9.482, 12.559], [3.79, 4.625, 12.278], [4.148, 0.668, 11.715], [9.764, 10.328, 16.325], [1.421, 2.3, 14.538], [9.58, 4.769, 14.014], [2.756, 2.552, 16.065], [3.56, 6.85, 18.988], [5.74, 8.012, 14.393], [5.629, 1.258, 20.688], [4.787, 10.488, 13.765], [3.363, 3.451, 18.353], [0.538, 5.988, 14.329], [0.358, 2.507, 12.49], [5.836, 10.143, 17.106], [2.371, 0.972, 18.295], [3.174, 8.692, 19.268]]}, "structure_after_r2SCAN": {"cell_angstrom": [10.5, 10.5, 30.0], "elements": "O Si O O O O Si O O O Si O O O Si O O Si O Si O Si O O O Si O Si Si O Si Si O O O O Si O O O O O Si O O O O O Si Si Si Si O O O O O O O O Si O O Si Si Si O O Si O Si O O Hf O Hf Hf Hf Hf O Hf O Hf Hf O O Hf O Hf O Hf O Hf O O Hf O O O Hf O Hf O O O O O O O O O O Hf O O O O O O O O O O O Hf Hf Hf O Hf O O Hf O O O O Hf O Hf O Hf O O O O O Sc O Sc O Sc O Sc Sc O O O O Sc Sc O Sc O O Sc O Sc O O Sc O Sc O O", "tags": "010100001001101001000101011101000010001111011110110101011011111010010011112211221221121212112222111112212221122121222111122212211112121112222121111111111111111111111111111111", "positions_angstrom": [[2.121, 7.28, 5.28], [6.362, 8.71, 10.032], [10.264, 1.556, 8.015], [8.88, 1.083, 11.272], [2.691, 8.242, 7.77], [8.355, 8.876, 6.835], [4.831, 10.38, 6.164], [0.05, 10.174, 6.055], [5.576, 1.83, 12.251], [6.27, 8.581, 8.403], [0.687, 0.964, 6.792], [3.536, 6.593, 17.024], [4.774, 1.456, 17.349], [10.127, 7.461, 5.652], [1.271, 6.198, 11.232], [0.096, 8.623, 8.067], [5.405, 4.219, 6.43], [6.06, 5.631, 10.097], [1.073, 3.748, 7.62], [0.381, 2.865, 8.775], [3.674, 9.359, 5.586], [9.054, 4.74, 10.371], [3.021, 3.514, 5.757], [7.424, 10.204, 12.988], [0.8, 4.905, 5.296], [9.139, 2.359, 12.262], [9.739, 10.193, 18.729], [3.212, 1.968, 17.581], [0.868, 6.426, 5.864], [5.335, 4.712, 11.172], [1.425, 3.586, 6.045], [3.498, 0.993, 8.387], [4.831, 1.484, 5.69], [4.603, 10.494, 7.756], [7.832, 9.186, 10.565], [6.742, 6.724, 6.673], [9.913, 8.779, 6.605], [4.023, 2.496, 7.989], [3.347, 0.823, 9.932], [10.207, 5.833, 10.653], [9.576, 7.691, 17.624], [2.876, 2.499, 12.246], [6.857, 8.356, 6.917], [1.69, 4.55, 11.401], [0.847, 6.975, 12.598], [9.605, 3.742, 9.229], [5.84, 7.216, 10.549], [1.055, 6.288, 7.483], [5.675, 4.531, 15.095], [6.826, 7.356, 15.315], [1.317, 7.613, 8.373], [10.171, 9.179, 17.498], [0.813, 2.128, 5.642], [8.236, 7.848, 14.755], [2.126, 0.716, 7.534], [6.917, 0.039, 15.571], [4.413, 4.834, 14.166], [6.137, 9.443, 5.921], [7.663, 5.438, 9.917], [1.621, 7.316, 9.932], [4.428, 9.088, 14.606], [1.246, 2.413, 10.039], [1.264, 9.015, 17.457], [5.452, 5.758, 7.044], [8.497, 10.071, 11.77], [3.242, 7.932, 6.252], [4.287, 6.706, 6.437], [5.154, 9.537, 10.706], [4.372, 2.923, 6.446], [5.309, 5.519, 8.65], [1.511, 2.936, 11.526], [8.664, 3.742, 11.605], [5.883, 10.119, 19.138], [9.463, 3.747, 20.493], [2.441, 3.261, 22.762], [4.192, 4.675, 23.248], [5.978, 4.866, 20.433], [8.639, 3.699, 15.427], [4.191, 9.922, 23.261], [5.946, 5.787, 22.967], [6.046, 8.613, 20.544], [9.44, 3.258, 22.766], [0.691, 4.673, 23.248], [2.586, 3.558, 20.376], [7.592, 7.691, 19.738], [2.441, 0.535, 22.965], [9.627, 1.635, 17.777], [4.19, 8.549, 24.733], [7.942, 6.593, 18.187], [7.687, 3.3, 24.72], [6.412, 1.254, 13.855], [5.945, 2.87, 19.814], [9.442, 2.007, 24.35], [2.44, 8.509, 22.778], [4.188, 3.303, 24.718], [0.692, 9.921, 23.261], [1.927, 5.44, 19.196], [0.76, 4.109, 21.136], [3.501, 1.708, 20.57], [1.227, 9.095, 13.266], [0.817, 10.206, 21.049], [7.693, 4.673, 23.251], [0.691, 6.107, 24.778], [7.454, 10.1, 21.187], [4.192, 0.864, 24.778], [5.938, 3.263, 22.764], [5.939, 8.51, 22.778], [3.064, 6.41, 11.592], [7.759, 4.596, 21.189], [0.692, 0.863, 24.78], [0.694, 3.302, 24.718], [1.326, 0.364, 14.116], [2.442, 7.254, 24.357], [4.386, 9.927, 21.176], [7.697, 6.107, 24.781], [9.441, 0.53, 22.97], [5.943, 0.536, 22.967], [0.144, 3.297, 18.542], [7.896, 2.41, 17.311], [4.982, 4.247, 16.516], [4.117, 9.317, 16.21], [9.443, 5.785, 22.963], [9.439, 8.507, 22.776], [4.191, 6.108, 24.777], [0.286, 5.236, 18.018], [7.69, 9.921, 23.263], [5.942, 2.011, 24.348], [2.657, 9.409, 11.842], [2.591, 10.319, 20.111], [9.088, 1.851, 19.92], [1.268, 5.934, 16.328], [2.442, 2.012, 24.347], [5.159, 6.799, 20.166], [2.44, 5.787, 22.962], [3.036, 8.328, 14.243], [6.59, 5.041, 18.555], [2.295, 7.952, 16.207], [7.692, 0.862, 24.783], [9.443, 7.253, 24.357], [0.692, 8.548, 24.733], [5.943, 7.256, 24.359], [4.061, 4.606, 21.073], [7.687, 8.547, 24.734], [9.39, 5.516, 19.395], [6.699, 7.738, 16.903], [0.649, 8.046, 14.933], [9.365, -0.001, 20.665], [6.778, 5.713, 15.147], [6.049, 3.101, 17.847], [8.484, 2.029, 13.708], [3.58, 8.125, 10.763], [1.819, 4.372, 14.329], [2.996, 4.671, 15.964], [8.665, 9.708, 14.673], [10.207, 2.495, 15.939], [6.577, 3.198, 14.834], [8.998, 5.088, 16.835], [9.761, 9.466, 12.608], [3.742, 4.593, 12.275], [4.063, 0.656, 11.737], [9.65, 10.269, 16.373], [1.277, 2.274, 14.611], [9.488, 4.714, 14.083], [2.618, 2.519, 16.144], [3.452, 6.75, 19.044], [5.609, 7.99, 14.445], [5.52, 1.141, 20.744], [4.68, 10.464, 13.804], [3.309, 3.361, 18.44], [0.434, 5.957, 14.365], [0.281, 2.498, 12.516], [5.735, 10.082, 17.157], [2.266, 0.899, 18.359], [3.09, 8.606, 19.305]]}, "run_times": ["melt and quench of 2 cells with the learned potential PET-MAD, 64 runs (174 atoms): 2,165 to 7,647 s each on 4 vCPUs (AMD EPYC, Intel Xeon).", "r²SCAN relaxation, 128 runs (174 atoms): 92 to 1,336 s each on 16 vCPUs (AMD EPYC, Intel Xeon).", "HSE06 single point, 4 runs (174 atoms): 486 to 856 s each on 16 vCPUs (AMD EPYC, Intel Xeon)."]}